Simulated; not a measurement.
{"formula": "Nd3Ni13B2", "space_group": "P6/mmm", "property": "sound speeds, the Debye temperature, and rough estimates of the thermal conductivity", "method": {"name": "Christoffel's equation for sound, starting from the crystal as relaxed in revPBE+D3", "program": "dft", "run_in": "revPBE+D3", "by_quantity": ["Debye temperature, longitudinal speed of sound, transverse speed of sound: revPBE+D3, from the elastic constants"], "in_general": "The elastic constants, from strained cells in the ground state's own method, give the speeds and the Debye temperature. Cahill's model gives the conductivity of a glass, and Slack's formula a rough one for the crystal, with no scattering calculated and the anharmonicity guessed from Poisson's ratio. In our test on 51 measured crystals, with r²SCAN's elastic constants, Slack's was typically off by a factor of 2.6, either way. The ground state's own program gives the stresses. Our own scripts fit the elastic constants to them, and apply the published formulas.", "caveats": ["Our PAW files hold the 4f electrons of Nd in the core, as those of a trivalent ion, so its 4f moments and levels are left out unless a method treats that shell by name."]}, "structure": {"cell": {"a": 4.957, "c": 10.802}, "sites": [["Nd", "1a", 0, 0, 0], ["Nd", "2e", 0, 0, 0.3273], ["Ni", "3g", 0.5, 0, 0.5], ["Ni", "4h", "1/3", "2/3", 0.3192], ["Ni", "6i", 0.5, 0, 0.1338], ["B", "2c", "1/3", "2/3", 0]], "relaxed_in": "revPBE+D3", "starting_structure": "a measured one from the Crystallography Open Database"}, "values": {"longitudinal_sound_speed_of_a_polycrystal_in_km/s": 5.56, "shear_sound_speed_of_a_polycrystal_in_km/s": 3.06, "Debye_mean_of_the_sound_speeds_in_km/s": 3.4, "highest_sound_speed_in_any_direction_in_km/s": 5.86, "lowest_sound_speed_in_any_direction_in_km/s": 3.01, "acoustic_impedance_of_a_polycrystal_in_MRayl": 48.9, "Debye_temperature_from_the_elastic_constants_in_K": 433, "least_lattice_thermal_conductivity_at_300_K_by_Cahill's_model_in_W/(m_K)": 1.04, "lattice_thermal_conductivity_at_300_K_by_Slack's_formula_in_W/(m_K)": null}, "notes_on_the_results": {"notes": ["Sound, from the elastic constants by the DFT code's revPBE+D3: in a polycrystal 5.56 km/s lengthwise and 3.06 in shear, from a bulk modulus of 162 GPa, a shear modulus of 82.1 GPa and a density of 8.79 g/cm³. Its acoustic impedance is 48.9 MRayl.", "The three waves' speeds in km/s are 5.49, 3.01 and 3.01 along a; 5.86, 3.01 and 3.01 along c. Over all directions they range from 3.01 to 5.86.", "Debye temperature: 433 K, from a mean speed of 3.40 km/s, which is over the single crystal's directions and weights the slowest waves most.", "Cahill's model gives 1.04 W/(m K) at 300 K for the conductivity that its lattice would have as a glass, which is roughly the least that it could have.", "In revPBE+D3 it is a metal, whose electrons carry and scatter heat, so Slack's estimate is left out."]}, "run_times": {"this_calculation": ["revPBE+D3 relaxation in a fixed cell for the elastic constants, 3 runs (36 atoms, 507 k-points, spin-polarised): from 4.2 min (4 steps) to 6.9 min (5 steps) on 16 vCPUs (Intel Xeon), summing to 16 min.", "revPBE+D3 relaxation in a fixed cell for the elastic constants, 2 runs (36 atoms, 507 k-points, spin-polarised, 5 steps): 9.1 to 13 min each on 32 vCPUs (AMD EPYC).", "Together these used 16 vCPU-hours."]}}